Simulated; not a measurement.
{"formula": "TiTaN", "space_group": "Pnma", "property": "Bader charges", "method": {"name": "r²SCAN, with Bader's analysis of the density", "program": "our DFT code", "known_error": "In our tests on over 100 crystals, our DFT code's and VASP's mean charges of an element differed by 0.01 e in the median, and by about 0.3 e at most, in perchlorates, where our DFT code's match a calculation with all the electrons."}, "notes": ["A Bader charge is not an oxidation state: in a salt it's usually smaller, and in an alloy it also counts how the atoms share the space.", "Our own script averages the atoms' charges, and gives any maximum of the density on a bond between two like atoms of a non-metal or metalloid to those atoms.", "Electrons between the atoms, as in an electride, count as an atom's unless the density has a maximum there.", "The values leave out spin–orbit coupling."], "structure": {"cell": {"a": 11.651, "b": 4.411, "c": 2.98}, "sites": [["Ti", "4c", 0.1885, 0.25, 0.1232], ["Ta", "4c", 0.4399, 0.25, 0.1385], ["N", "4c", 0.309, 0.25, 0.6349]], "relaxed_in": "r²SCAN", "starting_structure": "a calculated one from the Alexandria database"}, "values": {"mean_charges_e": {"Ti": 1.53, "Ta": 0.32, "N": -1.85}, "mean_basin_volumes_Å3": {"Ti": 9.4, "Ta": 18.1, "N": 10.8}}, "ground_state": {"method": "r²SCAN", "program": "our DFT code", "energy_above_hull_meV_per_atom": 55, "magnetic_order": "none"}, "run_times": {"this_property": ["Our DFT code, r²SCAN single point with Bader charges (12 atoms, 576 k-points): 69 s on 4 vCPUs (AMD EPYC)."]}}